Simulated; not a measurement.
{"formula": "Ca3C3Cl2", "space_group": "Cmcm", "property": "surface energy and band edges", "of": {"face": "(0 1 0)", "termination": "half a plane of Cl, with Cl at 0.39 Å beneath it as cut"}, "method": {"name": "r²SCAN on a slab, with HSE06 for the band edges that are marked so", "program": "dft", "known_error": "In our tests on ten faces, ionisation energies were on average 0.4 eV off in HSE06 and 0.8 in r²SCAN, and up to 1.1 and 1.7 too low (MgO), and seven faces' affinities 0.3 and 0.4 eV off on average, and up to 0.9 and 1.2; the surface energy is untested."}, "notes": ["The cut leaves half of one plane on each side, and a face that ends in a whole plane can have very different values.", "The cut breaks 22.7 Ca–Cl (2.78 to 3.31 Å) bonds per nm², for the two new faces together.", "The slab is bare and stoichiometric. A learned potential (PET-OMat) chose its cut and starting positions, from which r²SCAN relaxed it, with its middle held. A reconstruction may have been missed.", "The remaining notes are on the crystal's structure and ground state.", "The gap in r²SCAN is typically 20 to 30% too narrow, by our tests."], "values": {"surface_energy_J_per_m2": 0.64, "ionisation_energy_eV": 4.79, "electron_affinity_eV": 3.25, "ionisation_energy_hse06_eV": 5.05, "electron_affinity_hse06_eV": 3.05, "gap_at_face_eV": 1.54, "tensile_surface_stress_averaged_over_directions_N_per_m": 0.2, "outer_atoms_move_out_from_slab_middle_A": {"Cl": -0.28}}, "structure": {"cell": {"a": 3.835, "b": 13.404, "c": 11.508}, "sites": [["Ca", "4c", 0, 0.1215, 0.25], ["Ca", "8f", 0, 0.3438, 0.0611], ["C", "4c", 0, 0.7428, 0.25], ["C", "8f", 0, 0.2671, 0.6353], ["Cl", "4a", 0, 0, 0], ["Cl", "4c", 0, 0.4709, 0.25]], "relaxed_in": "r²SCAN", "starting_structure": "a calculated one from the Materials Project", "slab": {"atoms": 48, "thickness_A": 20.1, "surface_cell": {"a": 3.84, "b": 11.51, "gamma": 90.0}}}, "ground_state": {"method": "r²SCAN", "program": "dft", "energy_above_hull_meV_per_atom": 0, "magnetic_order": "none"}, "run_times": {"this_property": ["The learned potential PET-OMat, first guess at the structure, which DFT may not use (16 atoms): 12 s on 4 vCPUs (AMD EPYC).", "The learned potential PET-OMat, screening and relaxations of candidate slabs, 3 runs (at most 128 atoms): from 1.7 min (1 face) to 11 min (14 faces) on 16 vCPUs (Intel Xeon), summing to 14 min.", "r²SCAN relaxation in a fixed cell, 2 runs (cell with vacuum, 6 steps): 76 s (64 atoms, 4 k-points) and 1.9 min (32 atoms, 10 k-points) on 4 vCPUs.", "r²SCAN relaxation in a fixed cell, 4 runs (cell with vacuum): from 37 s (48 atoms, 10 k-points, 6 steps) to 2.1 min (96 atoms, 4 k-points, 19 steps) on 16 vCPUs (AMD EPYC), summing to 5.5 min.", "r²SCAN single point, 7 runs (cell with vacuum): from 24 s (64 atoms, 6 k-points) to 70 s (144 atoms, 9 k-points) on 16 vCPUs, summing to 4.8 min.", "r²SCAN single point, 5 runs: from 7 s (16 atoms, 54 k-points) to 47 s (32 atoms, 12 k-points, cell with vacuum) on 4 vCPUs, summing to 2.1 min.", "r²SCAN single point with band energies, 3 runs (cell with vacuum): from 78 s (48 atoms, 12 k-points, bands at 21 k-points) to 2.9 min (144 atoms, 9 k-points, bands at 12 k-points) on 16 vCPUs (AMD EPYC), summing to 6.1 min.", "r²SCAN single point with band energies, 2 runs (16 atoms, bands at 1 k-point): 10 s (24 k-points) and 13 s (48 k-points) on 4 vCPUs (AMD EPYC).", "HSE06 single point with band energies (16 atoms, 48 k-points, bands at 1 k-point): 29 s on 16 vCPUs (AMD EPYC).", "HSE06 single point, 3 runs (cell with vacuum): from 78 s (32 atoms, 8 k-points) to 4.6 min (96 atoms, 4 k-points) on 16 vCPUs (AMD EPYC), summing to 7.8 min.", "Together these used 11 vCPU-hours.", "These runs were for 3 cuts of its faces together."]}}